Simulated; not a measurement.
{"formula": "ZnCO3", "space_group": "R-3c", "property": "the elastic constants, and the bulk, shear and Young's moduli, in a hybrid", "method": {"name": "small strains in a hybrid, starting from the crystal as relaxed in r²SCAN0", "program": "dft", "run_in": "r²SCAN0", "as_run": ["The DFT code strained the relaxed crystal in r²SCAN0. Its stresses are corrected for a coarse k-mesh by runs of r²SCAN."], "by_quantity": ["bulk modulus: r²SCAN0, Hill's mean"], "in_general": "The crystal is strained slightly along each independent direction, in the hybrid that relaxed it and its own magnetic order. Each cell's atoms are relaxed on a coarse k-mesh, and r²SCAN's change of stress on a fine one corrects for that, except in a magnetic or correlated insulator, or where a strain nearly closes r²SCAN's gap. The moduli are Hill's means at 0 K. The DFT code relaxes the crystal and each strained cell's atoms, and gives the stresses. Our own scripts combine them and fit the constants."}, "notes": ["The DFT code strained the relaxed crystal in r²SCAN0. Its stresses are corrected for a coarse k-mesh by runs of r²SCAN."], "structure": {"cell": {"a": 4.622, "c": 14.922}, "sites": [["Zn", "6b", 0, 0, 0], ["C", "6a", 0, 0, 0.25], ["O", "18e", 0.2756, 0, 0.25]], "relaxed_in": "r²SCAN0", "starting_structure": "a measured one from the Crystallography Open Database"}, "values": {"bulk_modulus_in_GPa": 142, "shear_modulus_in_GPa": 63, "Young's_modulus_in_GPa": 164}, "notes_on_the_results": {"notes": ["Elastic constants in GPa (atoms relaxed under strains of about 1%, x along a and y in the plane of a and b): C₁₁ = 284, C₁₂ = 123, C₁₃ = 86.9, C₃₃ = 174, C₄₄ = 49.1, C₁₄ = 10.5.", "A polycrystal, by Hill's mean: bulk modulus 142 GPa, shear modulus 62.6 GPa, Young's modulus 164 GPa, Poisson's ratio 0.31.", "Held at the hybrid's lattice and not its own, and with its atoms relaxed, r²SCAN gives a bulk modulus of 146 GPa and a shear modulus of 61.3 GPa."]}, "run_times": {"this_calculation": ["r²SCAN relaxation in a fixed cell for the elastic constants (10 atoms, 200 k-points, 3 steps): 6 s on 4 vCPUs (AMD EPYC).", "r²SCAN relaxation in a fixed cell for the elastic constants, 4 runs (10 atoms, 200 k-points): from 5 s to 6 s (both of those: 5 steps) on 16 vCPUs (AMD EPYC), summing to 23 s.", "r²SCAN0 relaxation in a fixed cell for the elastic constants, 4 runs (10 atoms, 50 k-points): from 5 s (2 steps) to 23 s (4 steps) on 16 vCPUs, summing to 46 s.", "r²SCAN single point for the elastic constants, 8 runs (10 atoms): from 3 s (50 k-points) to 5 s (200 k-points) on 4 vCPUs (AMD EPYC), summing to 30 s.", "Together these used 21 vCPU-minutes."]}}